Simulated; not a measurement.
{"formula": "Ni2IrGa3", "space_group": "P4/mmm", "property": "electric field gradients and quadrupole couplings", "method": {"name": "r²SCAN", "program": "our DFT code", "known_error": "These runs use's own PAW data, which differ from the ground state's."}, "notes": ["The gradients are for atoms at rest. Vzz is the tensor's principal value of largest size. A coupling is the size of eQVzz/h, for the isotope's tabulated quadrupole moment Q (Stone, IAEA, INDC(NDS)-0833, 2021). A site's number counts its element's sites in the structure's order.", "Spin–orbit coupling is left out, which can move the gradients at and beside Ir. In our tests it moved some heavy elements' by next to nothing, and Bi's in Bi₂Se₃ by over half."], "caution": "Some of these results are doubtful; see the notes after them.", "values": {"sites": {"Ni": {"Vzz_1e21_V_per_m2": -1.44, "asymmetry": 0.0, "isotope": "61Ni", "quadrupole_coupling_size_MHz": 5.63, "highest_NQR_line_MHz": 2.82}, "Ir": {"Vzz_1e21_V_per_m2": 4.66, "asymmetry": 0.0, "Vzz_axis": "along c", "isotope": "191Ir", "quadrupole_coupling_size_MHz": 91.9, "highest_NQR_line_MHz": 46.0}, "Ga1": {"Vzz_1e21_V_per_m2": -0.14, "asymmetry": 0.0, "isotope": "69Ga", "quadrupole_coupling_size_MHz": 0.569, "highest_NQR_line_MHz": 0.284}, "Ga2": {"Vzz_1e21_V_per_m2": -0.91, "asymmetry": 0.0, "isotope": "69Ga", "quadrupole_coupling_size_MHz": 3.76, "highest_NQR_line_MHz": 1.88}}}, "structure": {"cell": {"a": 2.939, "c": 8.737}, "sites": [["Ni", "2g", 0, 0, 0.3392], ["Ir", "1a", 0, 0, 0], ["Ga", "1d", 0.5, 0.5, 0.5], ["Ga", "2h", 0.5, 0.5, 0.1816]], "relaxed_in": "r²SCAN", "starting_structure": "a calculated one from the Alexandria database"}, "ground_state": {"method": "r²SCAN", "program": "our DFT code", "energy_above_hull_meV_per_atom": 56, "magnetic_order": "none"}, "notes_on_the_results": {"notes": ["By Löwdin's projections in our DFT code, Ir's d orbitals hold 8.14 electrons, and dxy + dx²−y² − (dxz + dyz)/2 − dz² is −0.05, with z along the axis of Vzz. These counts move charge from anions to cations, so they compare only between sites with like neighbours, and to about 0.03 electron. A positive imbalance makes Vzz more positive, but uneven p orbitals, which aren't counted, often outweigh it.", "The gradient at Ir is less sure than the known error says.", "The gradient at Ni is less sure than the known error says. In our repeats of gradients over 0.3 × 10²¹ V/m² that passed our other checks, our DFT code's and VASP's sizes differed by over a quarter at 17 of 48 sites of Ni, against 4% of the sites of most other elements.", "At Ni, Ga1 and Ga2, a coarser mesh of k-points may change the gradient by up to a quarter, or by 0.04 × 10²¹ V/m² where it is small."]}, "run_times": {"this_property": ["Our DFT code, r²SCAN single point with electric field gradients (6 atoms, 5,292 k-points): 60 s on 4 vCPUs (Intel Xeon).", "Our DFT code, r²SCAN single point with electric field gradients on a coarser k-mesh as a check (6 atoms, 2,250 k-points): 19 s on 4 vCPUs (Intel Xeon).", "Our DFT code, r²SCAN single point (6 atoms, 1,152 k-points): 15 s on 4 vCPUs (AMD EPYC).", "Together these used 6.3 vCPU-minutes."]}}